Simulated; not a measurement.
{"formula": "Ca2RhGa7", "space_group": "P-4m2", "property": "electric field gradients and quadrupole couplings", "method": {"name": "r²SCAN", "program": "dft", "known_error": "In our tests on 74 crystals, 83 quadrupole couplings of various elements lay typically 10% from the measured ones, and within 25% four times in five, though small ones can be far off."}, "notes": ["The gradients are for atoms at rest. Vzz is the tensor's principal value of largest size. A coupling is the size of eQVzz/h, for the isotope's tabulated quadrupole moment Q (Stone, IAEA, INDC(NDS)-0833, 2021). A site's number counts its element's sites in the structure's order."], "caution": "Some of these results are doubtful; see the notes after them.", "values": {"sites": {"Ca": {"Vzz_1e21_V_per_m2": -0.93, "asymmetry": 0.28, "isotope": "43Ca", "quadrupole_coupling_size_MHz": 0.918, "highest_NQR_line_MHz": 0.195}, "Rh": {"Vzz_1e21_V_per_m2": -5.05, "asymmetry": 0.0}, "Ga1": {"Vzz_1e21_V_per_m2": -1.47, "asymmetry": 0.0, "Vzz_axis": "along c", "isotope": "69Ga", "quadrupole_coupling_size_MHz": 6.09, "highest_NQR_line_MHz": 3.04}, "Ga2": {"Vzz_1e21_V_per_m2": -4.29, "asymmetry": 0.0, "Vzz_axis": "along c", "isotope": "69Ga", "quadrupole_coupling_size_MHz": 17.7, "highest_NQR_line_MHz": 8.87}, "Ga3": {"Vzz_1e21_V_per_m2": -4.57, "asymmetry": 0.0, "Vzz_axis": "along c", "isotope": "69Ga", "quadrupole_coupling_size_MHz": 18.9, "highest_NQR_line_MHz": 9.46}, "Ga4": {"Vzz_1e21_V_per_m2": -3.0, "asymmetry": 0.02, "Vzz_axis": "along c (towards a neighbouring Ga)", "isotope": "69Ga", "quadrupole_coupling_size_MHz": 12.4, "highest_NQR_line_MHz": 6.21}, "Ga5": {"Vzz_1e21_V_per_m2": -4.17, "asymmetry": 0.54, "Vzz_axis": "at right angles to c", "isotope": "69Ga", "quadrupole_coupling_size_MHz": 17.3, "highest_NQR_line_MHz": 9.04}}}, "structure": {"cell": {"a": 4.155, "c": 10.969}, "sites": [["Ca", "2g", 0, 0.5, 0.2419], ["Rh", "1a", 0, 0, 0], ["Ga", "1b", 0.5, 0.5, 0], ["Ga", "1c", 0.5, 0.5, 0.5], ["Ga", "1d", 0, 0, 0.5], ["Ga", "2g", 0, 0.5, 0.6414], ["Ga", "2g", 0, 0.5, 0.8688]], "relaxed_in": "r²SCAN", "starting_structure": "a calculated one from the Alexandria database"}, "ground_state": {"method": "r²SCAN", "program": "dft", "energy_above_hull_meV_per_atom": 72, "magnetic_order": "none"}, "notes_on_the_results": {"notes": ["By Löwdin's projections, Ga2's p orbital along the axis of Vzz holds 0.78 electrons, and the two across it 0.63 each on average; Ga3's p orbital along the axis of Vzz holds 0.78 electrons, and the two across it 0.63 each on average; Ga5's p orbital along the axis of Vzz holds 0.85 electrons, and the two across it 0.75 each on average. These counts move charge from anions to cations, so they compare only between sites with like neighbours, and to about 0.03 electron. In our tests an imbalance of under 0.2 electron followed the gradient poorly.", "At Ca and Rh, a coarser mesh of k-points may change the gradient by up to a quarter, or by 0.04 × 10²¹ V/m² where it is small."]}, "run_times": {"this_property": ["r²SCAN single point with electric field gradients (10 atoms, 2,000 k-points): 26 s on 16 vCPUs (AMD EPYC).", "r²SCAN single point with electric field gradients (10 atoms, 968 k-points): 43 s on 4 vCPUs (AMD EPYC).", "r²SCAN single point (10 atoms, 432 k-points): 30 s on 4 vCPUs (AMD EPYC).", "Together these used 12 vCPU-minutes."]}}